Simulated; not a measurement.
{"formula": "Cs2NiF5", "space_group": "P4/mmm", "property": "refractive index and optical absorption", "method": {"name": "r²SCAN+U by independent particles, moved to HSE06's gap, without excitons, local fields, phonons or spin–orbit coupling", "program": "dft", "known_error": "We have no test on magnets, and in our tests on 54 other crystals with direct gaps over 1.2 eV, it missed the refractive index measured below the gap by 3% on average."}, "notes": ["In a magnet one shift for all transitions is crude, and those within an ion's own shell, which colour many such crystals, are missing.", "The onsets share the error of HSE06's gap. In our tests on 44 magnetic insulators of 3d metals, HSE06 missed the measured gap, mostly an edge of absorption, by 0.7 eV on average, and was usually too wide.", "The remaining notes are on the crystal's structure and ground state.", "In our tests on five chlorides and bromides, the gap in r²SCAN with a U was up to 1.5 eV too narrow. We have tested no fluoride, whose gap may be several eV too narrow.", "r²SCAN+U can choose the wrong magnetic order, or give one to a crystal that really has none."], "structure": {"cell": {"a": 6.375, "c": 4.108}, "sites": [["Cs", "2e", 0, 0.5, 0.5], ["Ni", "1a", 0, 0, 0], ["F", "1b", 0, 0, 0.5], ["F", "4j", 0.2015, 0.2015, 0]], "relaxed_in": "r²SCAN+U (U = 2.4 eV on Ni)", "starting_structure": "a calculated one, made by putting other elements into a structure from the Materials Project or the Crystallography Open Database and relaxing it with the learned potential PET-OMat"}, "values": {"refractive_index_at_long_wavelengths": 1.52, "electronic_permittivity": 2.32, "refractive_index_at_589_nm": 1.54, "refractive_index_at_589_nm_by_polarisation": {"across c": 1.56, "along c": 1.51}, "birefringence_at_long_wavelengths": 0.045, "birefringence_at_589_nm": 0.049, "abbe_number": 38, "onset_of_direct_absorption_at_1_per_μm_eV": 4.57, "onset_above_band_gap_eV": 0.9, "onset_of_direct_absorption_at_10_per_μm_eV": 5.17, "direct_absorption_at_589_nm_per_μm": 0, "efficiency_of_an_ideal_solar_cell_0.5_μm_thick_by_direct_absorption_percent": 0.0}, "ground_state": {"method": "r²SCAN+U", "program": "dft", "energy_above_hull_meV_per_atom": 0, "magnetic_order": "antiferromagnetic"}, "notes_on_the_results": {"notes": ["Every transition is moved up by 1.77 eV, which makes the least direct gap 3.71 eV, as in HSE06. The band gap in HSE06 is 3.67 eV, and without phonons nothing is absorbed between the two.", "The transition across r²SCAN+U's least direct gap is forbidden or nearly so: its Kane energy 2|p|²/m is under 0.01 eV. The first transition at that point whose mean Kane energy is 1 eV or more lies 1.98 eV higher.", "Direct absorption that is under 1 per μm, but can still matter in a thick piece, begins at the least direct gap of 3.71 eV.", "Some polarisation reaches 1 per μm at 4.55 eV, and each has done so by 5.63 eV. But they don't all reach it at once until 6.06 eV. By axis, it is first reached at 4.55 eV across c and 5.62 eV along c.", "Up to 11 eV, the mean ε₂, smoothed by 0.1 eV, has 5 peaks, of which the lowest in energy and the most prominent are 0.65 at 5.2 eV, 1.5 at 5.7 eV, 4.5 at 6.6 eV and 2.8 at 8.1 eV."]}, "run_times": {"this_property": ["HSE06 single point with band energies (16 atoms, 3×3×3 k-mesh, bands at 5 k-points, spin-polarised): 33 s on 16 vCPUs (AMD EPYC).", "r²SCAN+U single point with independent-particle optics (16 atoms, 5×5×5 k-mesh, 145 bands, k·p interpolation between the k-points, spin-polarised): 4.7 min on 4 vCPUs (Intel Xeon).", "r²SCAN+U single point with independent-particle optics (16 atoms, 5×5×5 k-mesh, 1 k-point for the optics, 37 empty bands, spin-polarised): 1.7 min on 4 vCPUs (Intel Xeon).", "Together these used 35 vCPU-minutes."]}}